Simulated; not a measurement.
{"formula": "Sr2AgIn8", "space_group": "P4/mmm", "property": "Bader charges", "method": {"name": "r²SCAN, with Bader's analysis of the density", "program": "our DFT code", "known_error": "In our tests on over 100 crystals, our DFT code's and VASP's mean charges of an element differed by 0.01 e in the median, and by about 0.3 e at most, in perchlorates, where our DFT code's match a calculation with all the electrons."}, "notes": ["Sites are numbered by element in the order of the structure's list, and are given only where an element's atoms differ by 0.05 e or more.", "A Bader charge is not an oxidation state: in a salt it's usually smaller, and in an alloy it also counts how the atoms share the space.", "Our own script averages the atoms' charges, and gives any maximum of the density on a bond between two like atoms of a non-metal or metalloid to those atoms.", "Electrons between the atoms, as in an electride, count as an atom's unless the density has a maximum there."], "values": {"mean_charges_e": {"Sr": 1.25, "Ag": -0.57, "In": -0.24}, "charges_of_unlike_sites_e": {"In1": -0.4, "In2": -0.41, "In3": -0.08}, "mean_basin_volumes_Å3": {"Sr": 19.2, "Ag": 22.4, "In": 29.5}}, "structure": {"cell": {"a": 4.88, "c": 12.456}, "sites": [["Sr", "2g", 0, 0, 0.3102], ["Ag", "1a", 0, 0, 0], ["In", "2e", 0, 0.5, 0.5], ["In", "2h", 0.5, 0.5, 0.2993], ["In", "4i", 0, 0.5, 0.1248]], "relaxed_in": "r²SCAN", "starting_structure": "a calculated one from the Alexandria database"}, "ground_state": {"method": "r²SCAN", "program": "our DFT code", "energy_above_hull_meV_per_atom": 72, "magnetic_order": "none"}, "run_times": {"this_property": ["Our DFT code, r²SCAN single point with Bader charges (11 atoms, 294 k-points): 26 s on 4 vCPUs (AMD EPYC)."]}}